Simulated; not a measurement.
{"formula": "AsSe2", "space_group": "C2/m", "property": "surface energy and band edges", "of": {"face": "(1 1 0)", "termination": "As, with AsSe at 0.17 Å beneath it as cut"}, "method": {"name": "r²SCAN+rVV10 on a slab, with HSE06 for the band edges that are marked so", "program": "dft", "known_error": "In our tests on ten faces, ionisation energies were on average 0.4 eV off in HSE06 and 0.8 in r²SCAN, and up to 1.1 and 1.7 too low (MgO), and seven faces' affinities 0.3 and 0.4 eV off on average, and up to 0.9 and 1.2; the surface energy is untested."}, "notes": ["Layers, chains or molecules can stay where the learned potential left them, with forces under the limit, so the outer atoms' moves are unsure.", "The cut breaks 9.9 As–Se (2.71 to 2.74 Å) bonds per nm², for the two new faces together.", "The slab is bare and stoichiometric. A learned potential (PET-OMat) chose its cut and starting positions, from which r²SCAN+rVV10 relaxed it, with its middle held. A reconstruction may have been missed."], "caution": "The crystal's structure or ground state is in some doubt; see the notes after the results.", "structure": {"cell": {"a": 15.691, "b": 3.849, "c": 12.05, "beta": 124.97}, "sites": [["As", "4i", 0.1293, 0, 0.4377], ["As", "4i", 0.1836, 0, 0.0597], ["Se", "4i", 0.1675, 0, 0.8498], ["Se", "4i", 0.2973, 0, 0.6496], ["Se", "4i", 0.4084, 0, 0.4375], ["Se", "4i", 0.467, 0, 0.0671]], "relaxed_in": "r²SCAN+rVV10", "starting_structure": "a guess, made by putting other elements into another crystal's structure, and relaxing or resizing it with learned potentials", "slab": {"atoms": 72, "thickness_A": 22.1, "surface_cell": {"a": 8.08, "b": 10.1, "gamma": 97.8}}}, "values": {"surface_energy_J_per_m2": 0.31, "ionisation_energy_eV": 4.96, "electron_affinity_eV": 4.23, "ionisation_energy_hse06_eV": 5.09, "electron_affinity_hse06_eV": 4.01, "gap_at_face_eV": 0.72, "tensile_surface_stress_averaged_over_directions_N_per_m": 0.2, "outer_atoms_move_out_from_slab_middle_A": {"As": -0.33}}, "ground_state": {"method": "r²SCAN+rVV10", "program": "dft", "energy_above_hull_meV_per_atom": 37, "magnetic_order": "none"}, "notes_on_the_results": {"notes": ["The remaining notes are on the crystal's structure and ground state.", "Another structure of this formula, one from Alexandria in space group C2, lies 22 meV per atom below the crystal.", "At its size, the gap in r²SCAN+rVV10 is typically 20 to 40% too narrow, by our tests, and can be under half the real one."]}, "run_times": {"this_property": ["The learned potential PET-OMat, first guess at the structure, which DFT may not use (12 atoms): 8 s on 4 vCPUs (AMD EPYC).", "The learned potential PET-OMat, screening and relaxations of candidate slabs, 3 runs (at most 128 atoms): from 64 s (1 face) to 5.0 min (15 faces) on 16 vCPUs (Intel Xeon), summing to 7.2 min.", "r²SCAN+rVV10 single point, 13 runs: from 14 s (12 atoms, 128 k-points) to 2.4 min (72 atoms, 12 k-points, cell with vacuum) on 16 vCPUs (Intel Xeon), summing to 12 min.", "r²SCAN+rVV10 relaxation in a fixed cell, 6 runs (cell with vacuum): from 89 s (24 atoms, 18 k-points, 7 steps) to 3.9 min (72 atoms, 9 k-points, 7 steps) on 16 vCPUs (Intel Xeon), summing to 14 min.", "r²SCAN+rVV10 single point with band energies, 3 runs (cell with vacuum): from 2.8 min (72 atoms, 9 k-points, bands at 14 k-points) to 4.2 min (36 atoms, 32 k-points, bands at 35 k-points) on 16 vCPUs (Intel Xeon), summing to 10 min.", "r²SCAN+rVV10 single point with band energies, 2 runs (12 atoms, bands at 1 k-point): 21 s (54 k-points) and 24 s (81 k-points) on 4 vCPUs (Intel Xeon).", "HSE06 single point with band energies (12 atoms, 54 k-points, bands at 8 k-points): 38 s on 16 vCPUs (AMD EPYC).", "HSE06 single point, 3 runs (cell with vacuum): from 83 s to 5.0 min (both of those: 48 atoms, 4 k-points) on 16 vCPUs, summing to 8.8 min.", "Together these used 14 vCPU-hours.", "These runs were for 3 cuts of its faces together."]}}